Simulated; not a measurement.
{"material": "amorphous SiO₂/largely crystalline HfO₂ with an oxide layer of 75% Ce and 25% Nb", "family": "dipole layers between amorphous silica and largely crystalline hafnia", "design": {"dopant": "Nb", "codopant": "Ce", "share": 75}, "added_cations_1e14_per_cm2": {"Ce": 5.44, "Nb": 1.81}, "method": "Learned potentials made this structure. NEP89 quenched the two films, and PET-MAD relaxed them, and then, with every mass set to 25 u, melted the middle of the stack at 5000 K, held it at 3200 K for 4.5 ps, cooled it to 1400 K in 9 ps and then to 100 K, and relaxed it. r²SCAN at 500 eV (PAW, Γ point, dipole correction) then relaxed it for up to 12 steps, towards 0.12 eV/Å. Atoms tagged 0 stayed where the potentials put them, and those tagged 2 moved as one body. The undoped stacks' and crystalline oxides' values were calculated beforehand in the DFT code, with the same PAW files. A threshold shift is the vacuum step of a blank, which is the same stack with a layer of HfO₂, less this stack's.", "check_against_measurements": "This method missed its check: for six elements, differences between mean shifts were 0.32 V off, where 0.25 was allowed and predicting no change gives 0.44. That supports a large change's direction, and not its size. The other quantities are unchecked. No measured shift was compared for Ce. No measured shift was compared for Nb.", "limits": "There is no silicon channel, gate metal or fixed charge, and the layer was put at the interface by hand. The potentials have no explicit long-range electrostatics. PET-MAD's energies favour large dipoles more than r²SCAN's do, so it probably exaggerates differences between layers. The slab's free faces can set its gap. The melt's height is fixed by an assumed volume for each oxide, which the added thickness mostly repeats.", "note": "This is one small glass. Its step scatters from glass to glass by 0.6 to 1.2 V, depending on the layer, so only the mean of many is a prediction. A state's shares are as the DFT code divides it among the atoms, and another division would give other shares.", "zero_of_the_shifts": "The blank only adds HfO₂ to HfO₂, which should shift nothing, yet its vacuum step lies 0.26 ± 0.05 V from that of the stack with no layer, for an unknown cause. So the zero of these shifts is unsure by about that much, and those from the blank were mostly more negative than the measured ones.", "threshold_shift_of_all_cells_V": {"mean": -0.548, "standard_error": 0.058, "cells": 121, "mean_from_the_stack_with_no_layer": -0.285}, "r2SCAN": {"vacuum_step_hafnia_less_silica_eV": -0.329, "slab_gap_eV": 0.748, "highest_filled_state_shares": {"O": 0.95, "Si": 0.0, "Hf": 0.05, "Ce": 0.0, "Nb": 0.0}, "lowest_empty_state_shares": {"O": 0.04, "Si": 0.0, "Hf": 0.0, "Ce": 0.96, "Nb": 0.0}, "threshold_shift_V": -1.311, "largest_force_left_eV_per_angstrom": 0.072, "dopants": {"Ce": {"effective_coordination_number": 4.76, "oxygen_bond_angstrom": 2.232, "share_of_its_oxygens_on_Si": 0.45, "share_of_its_oxygens_on_Hf": 0.59}, "Nb": {"effective_coordination_number": 4.45, "oxygen_bond_angstrom": 1.905, "share_of_its_oxygens_on_Si": 0.3, "share_of_its_oxygens_on_Hf": 0.5}}, "Si_O_Si_bridges": 38, "oxygens_on_one_Si": 20, "O_O_bonds": 0}, "HSE06_on_that_structure": {"vacuum_step_hafnia_less_silica_eV": -0.325, "slab_gap_eV": 2.106}, "structure_from_the_learned_potentials": {"cell_angstrom": [10.5, 10.5, 30.0], "elements": "O O Si O Si O Si O O O O Si O Si O O Si O O O O O O Si O O O O Si O O O Si Si Si O O Si O O Si O Si O O Si Si O O Si O Si Si O Si Si O O O O O O O O O O O Si O O Si Si O O Hf Hf O O O Hf Hf O O O O Hf Hf O Hf O Hf Hf O O O O O O O Hf Hf O O O O O O O O O Hf Hf O O O Hf Hf O O Hf O Hf O O O O Hf O Hf Hf O Hf Hf O O O O O Hf O Hf O O O Ce O O O Ce O O O Ce O O Ce O Nb Nb O Ce O O O Ce O O O O", "tags": "0000110011101101010100000011000010000101101100111010111101000110010010101112212211121221222121112122111121111221121212222122211122211222121212211111111111111111111111111", "positions_angstrom": [[2.664, 7.051, 7.705], [5.564, 3.476, 8.176], [6.219, 0.589, 7.206], [2.446, 10.055, 9.116], [6.238, 4.315, 10.706], [10.42, 7.241, 12.64], [6.163, 3.412, 6.676], [1.375, 8.033, 5.672], [1.5, 1.421, 15.142], [6.556, 5.789, 10.074], [1.488, 9.715, 13.216], [8.824, 4.387, 7.494], [6.143, 4.626, 12.307], [4.957, 0.312, 11.983], [7.292, 1.156, 8.318], [2.43, 5.37, 11.528], [5.41, 6.345, 6.182], [4.057, 7.169, 10.009], [6.736, 7.254, 5.873], [0.043, 10.178, 10.221], [0.376, 8.959, 7.923], [8.032, 5.595, 8.174], [9.531, 3.603, 8.734], [0.558, 3.048, 8.756], [3.46, 4.846, 8.754], [6.916, 9.828, 6.472], [7.182, 3.064, 10.304], [5.766, 0.726, 10.569], [0.179, 8.973, 6.325], [4.008, 6.889, 5.488], [3.392, 2.081, 8.776], [5.607, 4.732, 5.858], [1.261, 4.248, 11.444], [7.649, 8.38, 6.664], [3.836, 6.4, 8.632], [9.908, 4.815, 6.353], [5.872, 1.86, 6.209], [9.75, 0.311, 11.453], [5.21, 6.528, 7.781], [1.343, 7.965, 10.229], [8.829, 1.069, 17.128], [7.77, 8.082, 8.274], [6.855, 5.712, 13.338], [8.758, 6.925, 10.532], [9.162, 8.438, 6.026], [3.307, 0.58, 8.154], [7.724, 6.702, 9.276], [0.107, 1.413, 12.237], [0.703, 3.845, 16.275], [0.934, 4.253, 6.248], [6.046, 0.718, 13.148], [4.21, 3.451, 9.04], [7.124, 1.44, 9.971], [3.53, 1.074, 12.012], [1.038, 9.269, 9.349], [2.238, 7.645, 16.449], [0.987, 2.714, 5.626], [4.725, 3.677, 10.57], [1.383, 4.032, 7.777], [1.86, 5.415, 5.614], [4.829, 0.07, 7.902], [1.236, 3.172, 10.208], [9.282, 9.778, 12.655], [2.594, 0.757, 6.699], [7.766, 3.491, 6.694], [9.315, 9.072, 15.18], [0.278, 0.039, 5.818], [2.464, 6.873, 6.085], [6.588, 7.284, 13.186], [0.528, 1.597, 8.008], [9.438, 6.204, 11.848], [1.073, 1.298, 6.478], [5.049, 7.073, 20.923], [9.835, 5.168, 18.726], [8.79, 4.989, 20.466], [2.538, 8.749, 24.091], [1.068, 8.752, 22.698], [7.074, 5.486, 19.784], [9.038, 8.76, 22.49], [2.54, 1.747, 24.091], [9.224, 8.84, 20.275], [0.997, 1.665, 19.342], [7.806, 3.118, 20.323], [1.392, 0.0, 24.512], [8.918, 2.303, 18.184], [2.539, 5.245, 24.089], [10.456, 3.498, 22.976], [3.765, 7.22, 16.071], [7.792, 5.25, 24.075], [3.837, 6.998, 24.461], [5.202, 6.999, 22.985], [7.925, 8.223, 16.736], [3.836, 10.498, 24.466], [5.244, 10.397, 20.886], [5.194, 9.044, 18.675], [10.116, 0.142, 17.392], [9.039, 1.749, 22.493], [8.15, 8.275, 18.687], [1.071, 5.248, 22.692], [5.2, 10.499, 22.988], [4.095, 8.793, 20.285], [6.774, 4.273, 17.208], [2.803, 10.36, 19.744], [3.48, 2.542, 14.249], [3.784, 8.753, 22.505], [8.055, 0.129, 20.08], [10.007, 6.854, 20.81], [4.793, 3.662, 20.733], [8.885, 6.456, 16.315], [6.314, 8.75, 22.692], [5.203, 3.498, 22.985], [9.47, 1.782, 20.223], [10.248, 3.505, 20.929], [6.316, 1.747, 22.699], [6.029, 5.204, 14.644], [10.457, 6.999, 22.974], [6.306, 0.111, 19.085], [9.089, 7.002, 24.443], [6.646, 10.497, 24.51], [7.791, 8.75, 24.077], [9.042, 5.251, 22.49], [1.218, 10.143, 18.454], [1.392, 3.499, 24.512], [9.087, 0.002, 24.454], [3.788, 1.746, 22.505], [4.546, 9.234, 12.307], [1.916, 1.377, 13.181], [10.376, 10.456, 20.849], [7.794, 1.748, 24.081], [10.454, 0.002, 22.978], [3.836, 3.495, 24.461], [5.194, 5.489, 16.605], [6.244, 3.739, 19.16], [6.316, 5.25, 22.691], [6.647, 3.503, 24.506], [1.394, 6.996, 24.506], [3.838, 6.636, 13.346], [9.087, 3.501, 24.446], [1.008, 6.359, 19.268], [3.788, 5.245, 22.505], [3.858, 5.507, 20.346], [1.07, 1.75, 22.696], [6.648, 7.001, 24.505], [1.548, 6.546, 17.392], [2.865, 7.662, 11.656], [2.682, 7.256, 19.995], [7.524, 0.082, 17.307], [2.11, 4.705, 19.825], [3.822, 4.398, 13.402], [3.553, 4.514, 15.715], [2.224, 9.148, 17.058], [8.694, 1.729, 15.626], [9.129, 4.489, 16.792], [8.367, 0.881, 10.827], [6.741, 9.359, 15.174], [7.872, 0.316, 14.178], [5.424, 1.861, 18.83], [0.151, 8.632, 13.924], [2.296, 2.916, 16.022], [0.374, 8.489, 19.109], [5.135, 8.142, 14.469], [2.92, 2.242, 17.585], [10.315, 4.957, 11.354], [8.437, 5.559, 12.974], [3.007, 2.067, 19.884], [4.654, 5.125, 18.506], [1.326, 7.703, 15.058], [6.261, 7.198, 16.438], [1.654, 3.43, 12.791]]}, "structure_after_r2SCAN": {"cell_angstrom": [10.5, 10.5, 30.0], "elements": "O O Si O Si O Si O O O O Si O Si O O Si O O O O O O Si O O O O Si O O O Si Si Si O O Si O O Si O Si O O Si Si O O Si O Si Si O Si Si O O O O O O O O O O O Si O O Si Si O O Hf Hf O O O Hf Hf O O O O Hf Hf O Hf O Hf Hf O O O O O O O Hf Hf O O O O O O O O O Hf Hf O O O Hf Hf O O Hf O Hf O O O O Hf O Hf Hf O Hf Hf O O O O O Hf O Hf O O O Ce O O O Ce O O O Ce O O Ce O Nb Nb O Ce O O O Ce O O O O", "tags": "0000110011101101010100000011000010000101101100111010111101000110010010101112212211121221222121112122111121111221121212222122211122211222121212211111111111111111111111111", "positions_angstrom": [[2.664, 7.051, 7.705], [5.564, 3.476, 8.176], [6.219, 0.589, 7.206], [2.446, 10.055, 9.116], [6.253, 4.356, 10.65], [10.403, 7.361, 12.64], [6.163, 3.412, 6.676], [1.375, 8.033, 5.672], [1.584, 1.542, 15.042], [6.534, 5.838, 10.037], [1.502, 9.856, 13.075], [8.824, 4.387, 7.494], [6.202, 4.672, 12.245], [5.007, 0.435, 11.96], [7.292, 1.156, 8.318], [2.478, 5.458, 11.462], [5.41, 6.345, 6.182], [4.068, 7.216, 9.98], [6.736, 7.254, 5.873], [0.039, 10.193, 10.218], [0.376, 8.959, 7.923], [8.032, 5.595, 8.174], [9.531, 3.603, 8.734], [0.558, 3.048, 8.756], [3.46, 4.846, 8.754], [6.916, 9.828, 6.472], [7.208, 3.122, 10.247], [5.797, 0.794, 10.54], [0.179, 8.973, 6.325], [4.008, 6.889, 5.488], [3.392, 2.081, 8.776], [5.607, 4.732, 5.858], [1.303, 4.34, 11.401], [7.649, 8.38, 6.664], [3.836, 6.4, 8.632], [9.908, 4.815, 6.353], [5.872, 1.86, 6.209], [9.772, 0.407, 11.423], [5.21, 6.528, 7.781], [1.327, 7.971, 10.217], [9.07, 1.369, 16.969], [7.77, 8.082, 8.274], [6.911, 5.797, 13.234], [8.754, 6.965, 10.517], [9.162, 8.438, 6.026], [3.307, 0.58, 8.154], [7.729, 6.719, 9.263], [0.141, 1.536, 12.145], [0.841, 4.007, 16.138], [0.934, 4.253, 6.248], [6.084, 0.887, 13.12], [4.21, 3.451, 9.04], [7.149, 1.496, 9.941], [3.575, 1.18, 11.947], [1.028, 9.283, 9.345], [2.373, 7.882, 16.334], [0.987, 2.714, 5.626], [4.742, 3.703, 10.563], [1.383, 4.032, 7.777], [1.86, 5.415, 5.614], [4.829, 0.07, 7.902], [1.259, 3.227, 10.196], [9.288, 9.926, 12.657], [2.594, 0.757, 6.699], [7.766, 3.491, 6.694], [9.428, 9.365, 15.163], [0.278, 0.039, 5.818], [2.464, 6.873, 6.085], [6.642, 7.359, 13.027], [0.528, 1.597, 8.008], [9.477, 6.293, 11.827], [1.073, 1.298, 6.478], [5.303, 7.337, 20.712], [10.058, 5.411, 18.55], [9.0, 5.247, 20.296], [2.792, 9.015, 23.898], [1.322, 9.018, 22.504], [7.317, 5.73, 19.516], [9.292, 9.026, 22.297], [2.794, 2.013, 23.897], [9.424, 9.101, 20.101], [1.225, 1.958, 19.24], [8.015, 3.377, 20.181], [1.646, 0.267, 24.318], [9.08, 2.612, 18.016], [2.793, 5.511, 23.895], [10.71, 3.765, 22.782], [3.884, 7.402, 15.934], [8.046, 5.517, 23.882], [4.091, 7.264, 24.268], [5.456, 7.266, 22.792], [8.028, 8.432, 16.612], [4.09, 10.764, 24.273], [5.52, 10.629, 20.68], [5.393, 9.328, 18.438], [10.364, 0.493, 17.3], [9.293, 2.016, 22.3], [8.271, 8.568, 18.541], [1.325, 5.514, 22.499], [5.454, 10.766, 22.794], [4.342, 9.043, 20.086], [6.939, 4.461, 17.018], [3.025, 10.629, 19.626], [3.57, 2.653, 14.151], [4.038, 9.02, 22.312], [8.289, 0.407, 19.876], [10.226, 7.105, 20.622], [5.031, 3.918, 20.565], [9.042, 6.746, 16.159], [6.568, 9.017, 22.498], [5.457, 3.765, 22.792], [9.682, 2.047, 20.072], [10.469, 3.782, 20.736], [6.57, 2.014, 22.505], [6.081, 5.301, 14.528], [10.711, 7.266, 22.78], [6.527, 0.362, 18.896], [9.343, 7.269, 24.25], [6.9, 10.764, 24.316], [8.045, 9.017, 23.884], [9.296, 5.518, 22.297], [1.423, 10.4, 18.377], [1.646, 3.766, 24.318], [9.341, 0.268, 24.26], [4.042, 2.013, 22.311], [4.611, 9.359, 12.286], [1.947, 1.492, 13.093], [10.627, 10.698, 20.618], [8.048, 2.015, 23.888], [10.708, 0.268, 22.785], [4.09, 3.761, 24.268], [5.325, 5.646, 16.476], [6.467, 3.955, 19.007], [6.57, 5.517, 22.498], [6.901, 3.769, 24.313], [1.648, 7.263, 24.313], [3.897, 6.76, 13.261], [9.341, 3.767, 24.253], [1.224, 6.61, 19.137], [4.042, 5.512, 22.311], [4.085, 5.778, 20.194], [1.324, 2.017, 22.503], [6.902, 7.268, 24.311], [1.695, 6.759, 17.246], [2.892, 7.749, 11.611], [2.915, 7.526, 19.796], [7.753, 0.38, 17.043], [2.335, 4.962, 19.693], [3.9, 4.518, 13.314], [3.668, 4.656, 15.579], [2.404, 9.372, 16.962], [8.934, 2.018, 15.455], [9.298, 4.751, 16.672], [8.398, 0.966, 10.789], [6.836, 9.511, 15.069], [7.923, 0.567, 14.207], [5.622, 2.096, 18.649], [0.176, 8.808, 13.862], [2.413, 3.047, 15.903], [0.536, 8.729, 18.914], [5.238, 8.295, 14.35], [3.061, 2.363, 17.443], [10.373, 5.069, 11.316], [8.495, 5.601, 12.946], [3.217, 2.336, 19.784], [4.832, 5.297, 18.359], [1.451, 7.957, 14.951], [6.384, 7.349, 16.258], [1.692, 3.548, 12.764]]}, "run_times": ["melt and quench of 2 cells with the learned potential PET-MAD, 64 runs (169 atoms): 2,095 to 5,695 s each on 4 vCPUs (AMD EPYC, Intel Xeon).", "r²SCAN relaxation, 127 runs (169 atoms): 546 to 6,864 s each on 16 vCPUs (AMD EPYC, Intel Xeon).", "HSE06 single point, 4 runs (169 atoms): 672 to 1,962 s each on 16 vCPUs (AMD EPYC, Intel Xeon).", "r²SCAN relaxation, with no result as it passed its time limit: 21,604 s on 16 vCPUs (Intel Xeon)."]}